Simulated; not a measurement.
{"property": "how strain changes a point defect's energies", "host": "bcc Nb", "formula": "Nb", "defect": "Re on a site of Nb", "symbol": "Re_Nb", "method": "Plane-wave PAW DFT, in a supercell of 128 sites with 6×6×6 k-points, Methfessel–Paxton smearing of 0.2 eV and the defect's own symmetry, at 0 K and without vibrations, dispersion or spin–orbit coupling. It started on that site and was rattled and relaxed, and no other site was searched. PBEsol relaxed the atoms to 0.005 eV/Å without strain, and to 0.01 at each strain of the series. r²SCAN and RPBE each moved the atoms again, without strain. Each method has its own lattice and elastic constants, and its cutoff's middle is 390 eV in PBEsol, 450 eV in r²SCAN and 390 eV in RPBE. Each relaxed cell was searched for lower electronic states of that symmetry. A strained one starts from the unstrained structure and magnetic order, so another form may come lower under strain. Dipoles come from the stress less the perfect supercell's, averaged over the defect's own symmetry.", "known_error": "On about 4×4×4 k-points the main method (PBEsol, or RPBE in Fe, Co and Ni) missed 63 measured volumes of solutes and vacancies in elemental metals by just over 25% of their mean size on average, with every clear sign right, which narrowly fails a mark that was set beforehand. It was worst in iron and for both vacancies that were checked, whose contractions came out about twice the measured ones. No compound was checked. The series' departures from straight lines depend on the k-mesh, and are unsure.", "definitions": "Strain and stress are positive in tension. The conventional cell's a lies along x and its b in the plane of x and y, and tensors are listed as xx, yy, zz, yz, xz and xy. The elastic dipole is minus the formation energy's slope in the strain, with the atoms' chemical potentials fixed. The relaxation volume is that energy's slope in the pressure, where 1 Å³ is 6.24 meV/GPa. It's the crystal's change of volume at a fixed number of sites. An atom's listed neighbours are only its nearest, and may leave out bonds that are over about a tenth longer. Under biaxial strain the crystal is a film on the named plane with a free face, and under uniaxial stress a bar along the named direction with free sides, both by linear elasticity.", "notes": ["PBEsol's C44 for niobium is about half the measured one.", "In PBEsol the program doubted the state or energy of the defect (unfinished search for lower states)."], "host_crystal": {"space_group": "Im-3m", "a_b_c_Å": {"PBEsol": [3.271, 3.271, 3.271], "r²SCAN": [3.303, 3.303, 3.303], "RPBE": [3.329, 3.329, 3.329]}, "volume_per_atom_Å3": {"PBEsol": 17.51, "r²SCAN": 18.02, "RPBE": 18.45}, "bulk_modulus_GPa": {"PBEsol": 182, "r²SCAN": 175, "RPBE": 163}, "elastic_constants_in_PBEsol_GPa": {"C11": 265, "C12": 141, "C44": 15}}, "structure_in_PBEsol": {"point_group_within_0.04_Å": "m-3m", "in_words": "One Re has 8 Nb at 2.78 Å, and lies on a site of Nb, which in the perfect crystal has 8 neighbours at a mean 2.83 Å.", "nearest_atoms_Å": ["Re 0.00 0.00 0.00", "Nb 1.60 1.60 -1.60", "Nb -1.60 -1.60 1.60", "Nb -1.60 -1.60 -1.60", "Nb 1.60 1.60 1.60", "Nb 1.60 -1.60 -1.60", "Nb -1.60 1.60 1.60", "Nb -1.60 1.60 -1.60", "Nb 1.60 -1.60 1.60"]}, "elastic_dipole_eV": {"PBEsol": [-4.4, -4.4, -4.4, 0.0, 0.0, 0.0], "r²SCAN": [-4.7, -4.7, -4.7, 0.0, 0.0, 0.0], "RPBE": [-4.5, -4.5, -4.5, 0.0, 0.0, 0.0]}, "relaxation_volume_Å3": {"PBEsol": -3.9, "r²SCAN": -4.3, "RPBE": -4.5}, "slopes_of_the_formation_energy": {"meV_per_%_of_biaxial_strain": {"(1 1 0)": {"PBEsol": 22, "r²SCAN": 22, "RPBE": 24}}, "meV_per_%_of_strain_under_uniaxial_stress": {"[1 0 0]": {"PBEsol": 14, "r²SCAN": 14, "RPBE": 14}}}, "agreement_of_the_methods": "Each of the defect's volumes and slopes has 3 methods. Of the 3 that aren't close to zero, they agree on every sign, and their range is a median 9% of the largest size.", "series_in_PBEsol": {"hydrostatic_pressure": {"volume_change_%": [-1.5, 0.0, 1.5], "pressure_GPa": [2.82, 0.0, -2.65], "defect": {"change_in_formation_energy_meV": [-66, 0, 67], "mean_distance_from_Re_to_its_8_nearest_Nb_Å": [2.767, 2.778, 2.788]}}, "biaxial_strain_on_(1 1 0)": {"strain_%": [-2.0, -1.0, 0.0, 1.0, 2.0], "stress_GPa": [-2.98, -1.47, 0.0, 1.09, 1.8], "volume_change_per_unit_strain": 0.49, "defect": {"change_in_formation_energy_meV": [-29, -19, 0, 23, 58], "mean_distance_from_Re_to_its_8_nearest_Nb_Å": [2.771, 2.774, 2.778, 2.781, 2.785]}}, "uniaxial_stress_along_[1 0 0]": {"strain_%": [-1.0, 0.0, 1.0], "stress_GPa": [-1.64, 0.0, 1.69], "volume_change_per_unit_strain": 0.3, "defect": {"change_in_formation_energy_meV": [-14, 0, 14], "mean_distance_from_Re_to_its_8_nearest_Nb_Å": [2.776, 2.778, 2.78]}}}, "run_times": ["PBEsol relaxation, in the DFT code (128 atoms): 304 s on 32 vCPUs (Intel Xeon).", "PBEsol relaxation and search for lower states of the perfect supercell, in the DFT code (128 atoms): 96 s on 32 vCPUs (AMD EPYC).", "PBEsol relaxation and search for lower states, in the DFT code, in which at least one calculation stopped for want of memory, 2 runs (128 atoms): 377 to 1,021 s each on 32 vCPUs (AMD EPYC, Intel Xeon).", "PBEsol relaxations and searches for lower states under strain of the perfect supercell, in the DFT code, 3 runs (128 atoms): 195 to 1,196 s each on 32 vCPUs (AMD EPYC).", "PBEsol relaxations and searches for lower states under strain, in the DFT code, in which at least one calculation stopped for want of memory, 6 runs (128 atoms): 274 to 4,621 s each on 32 vCPUs (AMD EPYC, Intel Xeon).", "r²SCAN relaxation and search for lower states of the perfect supercell, in the DFT code (128 atoms): 121 s on 32 vCPUs (AMD EPYC).", "r²SCAN relaxation and search for lower states, in the DFT code (128 atoms): 781 s on 32 vCPUs (AMD EPYC 9755).", "RPBE relaxation and search for lower states of the perfect supercell, in the DFT code (128 atoms): 129 s on 32 vCPUs (AMD EPYC).", "RPBE relaxation and search for lower states, in the DFT code (128 atoms): 577 s on 32 vCPUs (AMD EPYC 9755)."]}